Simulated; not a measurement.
{"formula": "Sc2PtAl3", "space_group": "P6_3/mmc", "property": "orbital make-up of the electronic states", "method": {"name": "r²SCAN, with Löwdin's projections of the states", "program": "our DFT code", "known_error": "In our tests on 61 crystals, our DFT code and VASP agreed within 0.05 eV on a centre and 1 point on a share nine times in ten, but another choice of orbitals often changes a share by 10 to 60% of itself, and typically moves a centre by 0.1 eV, or by 0.3 for an early metal's d and 0.7 for a metal's p."}, "notes": ["Our DFT code projects the states on free atoms' orbitals, made orthogonal by Löwdin's method, and our own script averages over energy, so counts and shares are approximate.", "A shell's centre is the mean energy of the middle 80% of its filled states, over all its element's atoms, and its marks are the means around their 10% and 90% points. Its count includes its share of the bonds, so a formally empty shell has one too.", "Energies are from the Fermi level, and states are counted down to −12 eV, or −17 for Sc 3d and Al 3p. A shell may have gaps between its marks, so its centre is a mean and needn't be a level. Weight in a distant band can pull a mark far out, and the centre too.", "Densities of states are of both spins, and are converged to about 5%, except beside narrow peaks and in dips. Those at the Fermi level are averaged over about 0.1 eV, so beside a steep edge they take in its tail.", "The rest of the states lies in shells that aren't named, such as most elements' outer s, or in no orbital, as between the atoms. Most metals' empty p shells aren't projected on, so their neighbours' counts and shares take in part of that weight.", "The d shell of Sc is wide enough to take in part of the neighbours' states, so its weight in the filled states and at the Fermi level can be too high.", "These states are calculated without spin–orbit coupling, which would split Pt 5d."], "caution": "The crystal's structure or ground state is in some doubt; see the notes after the results.", "values": {"filled_shells": {"Sc 3d": {"electrons_per_atom": 1.8, "centre_eV": -1.81, "lower_mark_eV": -5.2, "upper_mark_eV": -0.2}, "Pt 5d": {"electrons_per_atom": 9.0, "centre_eV": -4.28, "lower_mark_eV": -5.6, "upper_mark_eV": -2.6}, "Al 3p": {"electrons_per_atom": 2.5, "centre_eV": -3.51, "lower_mark_eV": -7.4, "upper_mark_eV": -0.9}}, "states_at_the_fermi_level_per_eV_per_atom": 0.62, "mean_states_per_eV_per_atom_in_ranges_from_the_fermi_level": {"−1.5 to 0 eV": 0.5, "−0.3 to 0 eV": 0.5, "0 to 0.3 eV": 0.7, "0 to 1.5 eV": 0.63}, "shares_at_the_fermi_level_percent": {"Sc 3d": 65, "Al 3p": 16, "Pt 5d": 8, "the rest": 11}, "states_at_the_fermi_level_per_eV_per_atom_of_its_element": {"Sc 3d": 1.2, "Pt 5d": 0.3, "Al 3p": 0.19}}, "structure": {"cell": {"a": 5.326, "c": 8.437}, "sites": [["Sc", "4f", "1/3", "2/3", 0.0634], ["Pt", "2a", 0, 0, 0], ["Al", "6h", 0.8314, 0.6628, 0.25]], "relaxed_in": "r²SCAN", "starting_structure": "a calculated one from the Open Quantum Materials Database"}, "ground_state": {"method": "r²SCAN", "program": "our DFT code", "energy_above_hull_meV_per_atom": 0, "magnetic_order": "ferromagnetic"}, "notes_on_the_results": {"notes": ["Within 1.5 eV of the Fermi level the density of states, per eV and atom and averaged over about 0.1 eV, is highest (0.88) at +0.35 eV. It stays above half of that from −0.23 to +1.08 eV. Within 1.5 eV of the Fermi level it is lowest (0.39) at +1.20 eV.", "The remaining notes are on the crystal's structure and ground state.", "DFT often gives a metal weak moments that the real one lacks, so this one's may not be real."]}, "run_times": {"this_property": ["Our DFT code, r²SCAN single point with density of states (12 atoms, 320 k-points, 1,568-point k-mesh for the density of states, spin-polarised): 26 s on 16 vCPUs (AMD EPYC)."]}}